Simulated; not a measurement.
{"property": "hyperfine couplings of a paramagnetic defect, as ESR and ENDOR would see them", "host": "wurtzite ZnO", "formula": "ZnO", "defect": "Au on a site of Zn", "symbol": "Au_Zn", "charge": 0, "spin_S": "1/2", "method": "Every coupling is calculated by DFT, and not measured, in the plane-wave PAW program VASP 6.6.1 (a patched build), with the tensors as in Szász, Hornos, Marsman and Gali (Phys. Rev. B 88, 075202). Each is under its method's name: the screened hybrid HSE06; DD-PBE0, an unscreened hybrid with a share of 1/ε∞ = 0.229 of exact exchange (with ε∞ from r²SCAN in our DFT code); the meta-GGA r²SCAN; or the GGA PBEsol. With less exact exchange a trapped carrier tends to spread further. The cell has 140 sites, on r²SCAN's lattice from our DFT code, with the Γ point alone, a cutoff of 400 eV and the PAW files Au, O and Zn_GW. The starting structure and the spin came from an earlier search over sites, shapes and spins, in r²SCAN and HSE06 in our DFT code. HSE06 relaxed it at that spin, aiming at forces under 0.05 eV/Å. Each method was then made self-consistent at that one structure and spin, from HSE06's orbitals. To show the one k-point's error, which is probably smaller in the hybrids, PBEsol was also run on a 2×2×2 Monkhorst–Pack mesh. The contact term includes VASP's perturbative term for the core's polarisation at Au and O, which VASP finds with a GGA's potential in every method. It leaves out the frozen core's polarisation at Zn. No quadrupole coupling is given for Au, as the field gradient there depends too much on the PAW file or on spin–orbit coupling. The calculation is scalar-relativistic, with no spin–orbit coupling, and so has no g shift and no orbital term. It has no vibrations either. Nuclear spins, moments and abundances are from EasySpin's table, after Stone (IAEA INDC(NDS)-0658 and 0650). For Zn the quadrupole moment is from Stone's later table (INDC(NDS)-0833).", "lab_check": "For transition-metal guests' own nuclei, the method missed its check against 28 measured couplings: HSE06's median error in a coupling's size was 39%, with 8 within 30%. DD-PBE0's was 39%, r²SCAN's 51% and PBEsol's 48%. Even the 16 d³ and d⁵ ions of V to Fe, which have little orbital moment, were all too small in size in HSE06, by 30 to 57%. The 5 d⁷ and d⁸ ions of Co, Ni and Cu, whose orbital term is left out, were all too large, by 15 to 216%. For nuclei other than transition-metal guests' own, the method passed its check against 73 measured couplings of 45 centres: HSE06's median error in a coupling's size was 7%, with 65 within 30%. DD-PBE0's was 7%, r²SCAN's 10% and PBEsol's 19%. HSE06's median error in 16 measured quadrupole couplings' sizes was 8%, and 58 of 71 centres had the point group of their source's model. Signs weren't checked, and many of the measured values were read from abstracts or from others' tables. Another 8 measured centres have no finished calculation.", "known_error": "In tests in HSE06 on a few centres, the largest coupling of the atom with the most spin changed by up to 7% in a cell twice as large (5 centres, in SiC, AlN, Si₃N₄ and HfO₂), by up to 3% with a higher cutoff and finer grids (9 centres), and by under 1% when relaxed further (10). In the first two of those tests, weaker couplings changed by up to 11% and 6%. All of those were at the Γ point. For five more centres in smaller cells of InGaZnO₄, In₂O₃ and ZnO, three of them at a mean-value point, the higher cutoff and finer grids changed none by over 4%. In narrower gaps the spin reaches further, and the errors are larger: for Se⁺ in Si, in PBEsol, 512 sites on a mesh changed the nearest Si's coupling by about 20%, and a weaker one by over a factor of two. Each PAW file was tested on a few small radicals or free ions, against all-electron X2C in PySCF in the same functional, with the coupling's operator by our own code. Each isotope below has VASP's error in a for the worst test with s-like spin, and for the worst with pure p or d spin, whose a comes from polarisation alone, where there was such a test. Those errors are percentages of the all-electron HSE06 value, and a positive one lies on the side away from zero. With p or d spin, much of r²SCAN's and PBEsol's difference from HSE06 in a is this error in the core's treatment, so b and the atoms' spins compare the functionals more fairly. The field gradients weren't tested in that way. Quadrupole couplings of B, Zn, Ga, Ge and In may be somewhat off. Searching 47 defects again, with three times the random moves, found a state that was over 0.1 eV lower at 5 of their 154 stable charges (3%), all in oxides.", "definitions": "Couplings are for H = S·A·I, with the state's whole spin S, and include the sign of the isotope's magnetic moment. The isotropic part a is the contact term. The axial part b is half of the dipolar principal value of largest size, so an axial tensor has a + 2b along its axis and a − b across it. At g = 2, 28.0 MHz splits a line by 1 mT. Vzz is the electric field gradient's principal value of largest size, and η is |Vxx − Vyy|/|Vzz|. In the methods other than HSE06, b and Vzz are from the principal values whose axes lie nearest to HSE06's. An atom's spin is the net spin, in electrons, of all the space that is nearer to it than to any other atom, so a vacancy's is shared among its neighbours. The parts by angular momentum are those within its PAW sphere, which misses much of a diffuse orbital and can take in some of a neighbour's. Places are in Å from the defect's middle. They and the axes are in the Cartesian frame of the primitive cell below. A small v is a vacancy.", "notes": ["Spin lies in the d shell of Au. Except in high-spin d⁵ and octahedral d³, the missing orbital term can change its couplings by up to a factor of three, or even their sign."], "structure_in_HSE06": {"in_words": "One Au lies 0.57 Å from a 4-fold site of Zn, with 4 O at 2.04 to 2.53 Å.", "atoms_as_element_x_y_z_spin": ["Au 0.00 0.00 0.00 0.48", "O -0.57 1.91 -0.42 0.09", "O 1.37 -1.45 -0.42 0.09", "O -0.40 -0.23 2.20 0.22", "O -2.16 -1.25 -0.46 0.02"]}, "spin_on_all_atoms_by_element": {"HSE06": {"Au": 0.48, "O": 0.49, "Zn": 0.03}, "DD-PBE0": {"Au": 0.47, "O": 0.49, "Zn": 0.04}, "r²SCAN": {"Au": 0.41, "O": 0.52, "Zn": 0.07}, "PBEsol": {"Au": 0.34, "O": 0.54, "Zn": 0.13}, "PBEsol on the mesh": {"Au": 0.38, "O": 0.55, "Zn": 0.07}}, "isotopes": {"¹⁹⁷Au": {"I": "3/2", "γ/2π_MHz/T": 0.741, "Q_barn": 0.547, "natural_abundance_percent": 100.0, "tests_on_radicals": {"with pure d spin": {"all_electron_a_in_HSE06_MHz": -179, "VASP's_error_percent": {"HSE06": -9, "PBEsol": 14}}, "with s-like spin": {"all_electron_a_in_HSE06_MHz": 2786, "VASP's_error_percent": {"HSE06": 5, "r²SCAN": 8, "PBEsol": 12}}, "VASP's_error_in_b_in_HSE06_percent": 25}}, "¹⁷O": {"I": "5/2", "γ/2π_MHz/T": -5.774, "Q_barn": -0.0256, "natural_abundance_percent": 0.038, "tests_on_radicals": {"with s-like spin": {"all_electron_a_in_HSE06_MHz": -275, "VASP's_error_percent": {"HSE06": 3, "r²SCAN": 15, "PBEsol": 6}}, "with pure p spin": {"all_electron_a_in_HSE06_MHz": -58.8, "VASP's_error_percent": {"HSE06": 5, "r²SCAN": 69, "PBEsol": 19}}, "VASP's_error_in_b_in_HSE06_percent": 2}}, "⁶⁷Zn": {"I": "5/2", "γ/2π_MHz/T": 2.669, "Q_barn": 0.122, "natural_abundance_percent": 4.1, "tests_on_radicals": {"with s-like spin": {"all_electron_a_in_HSE06_MHz": 577, "VASP's_error_percent": {"HSE06": -2, "r²SCAN": -1, "PBEsol": 0}}, "VASP's_error_in_b_in_HSE06_percent": 3}}}, "about_the_shells": "No symmetry was imposed on the runs. The approximate point group has those of the crystal's operations that keep the nearby atoms within 0.07 Å (0.2 Å in a flexible network, if its bonds match), and the main spins and their couplings within 15%, in HSE06 or on a mesh if one was run. Spins and tensors are averaged over it, since the supercell and its k-point often have less symmetry than the defect. Where they split like nuclei by more than that, the group found is too low. A shell is the nuclei of one element that lie about as far from the defect's middle and whose principal values match within about 5% of the largest, by symmetry or by chance. Its values are their mean, and its place, neighbours and axis are those of one of them. Only the defect's own atoms, those with the most spin and the most strongly coupled are given, and none that lies nearly as close to the defect's image in the next cell. The values are for one frozen structure, whose spin can be gathered on fewer atoms than ESR finds. A real centre that hops or tunnels between like distortions shows their average, and one on another of the host's sites may differ.", "approximate_point_group": "Cs", "shells": [{"nucleus": "¹⁹⁷Au", "count": 1, "role": "the defect's own and the one with the most spin in HSE06", "place_Å": "0.00 0.00 0.00", "neighbours": "3 O at 2.04 to 2.25 Å", "spin_on_each_atom": {"HSE06": 0.48, "DD-PBE0": 0.475, "r²SCAN": 0.412, "PBEsol": 0.335, "PBEsol on the mesh": 0.382}, "spin_in_its_sphere_in_HSE06": {"s": 0.035, "p": 0.015, "d": 0.404}, "isotropic_a_MHz": {"r²SCAN": 200, "PBEsol": 211, "PBEsol on the mesh": 202}, "core's_part_of_a_in_HSE06_MHz": -68.1, "axial_b_MHz": {"HSE06": -18.6, "DD-PBE0": -18.4, "r²SCAN": -15.7, "PBEsol": -12.8, "PBEsol on the mesh": -14.1}, "principal_values_in_HSE06_MHz": [186, 175, 124], "axis_of_b_in_HSE06": "0.83 0.48 0.29"}, {"nucleus": "¹⁷O", "count": 1, "place_Å": "-0.40 -0.23 2.20", "from_the_nearest_atom_with_the_most_spin_Å": 2.25, "neighbours": "3 Zn at 1.97 to 1.98 Å and 1 Au at 2.25 Å", "spin_on_each_atom": {"HSE06": 0.22, "DD-PBE0": 0.219, "r²SCAN": 0.215, "PBEsol": 0.183, "PBEsol on the mesh": 0.184}, "spin_in_its_sphere_in_HSE06": {"s": 0.01, "p": 0.195}, "isotropic_a_MHz": {"HSE06": -74.7, "DD-PBE0": -73.3, "r²SCAN": -81.4, "PBEsol": -59.3, "PBEsol on the mesh": -49.2}, "core's_part_of_a_in_HSE06_MHz": 31.5, "axial_b_MHz": {"HSE06": -36.9, "DD-PBE0": -36.6, "r²SCAN": -35.4, "PBEsol": -28.5, "PBEsol on the mesh": -28.9}, "principal_values_in_HSE06_MHz": [-149, -37.9, -37.7], "axis_of_b_in_HSE06": "-0.18 -0.11 0.98", "quadrupole_coupling_eQVzz/h_MHz": {"HSE06": -4.08, "DD-PBE0": -4.03, "r²SCAN": -3.83, "PBEsol": -3.48, "PBEsol on the mesh": -3.09}, "η_in_HSE06": 0.17}, {"nucleus": "¹⁷O", "count": 2, "place_Å": "1.37 -1.44 -0.42", "from_the_nearest_atom_with_the_most_spin_Å": 2.04, "neighbours": "3 Zn at 1.94 to 2.02 Å and 1 Au at 2.04 Å", "spin_on_each_atom": {"HSE06": 0.089, "DD-PBE0": 0.09, "r²SCAN": 0.089, "PBEsol": 0.083, "PBEsol on the mesh": 0.09}, "spin_in_its_sphere_in_HSE06": {"s": 0.002, "p": 0.073}, "isotropic_a_MHz": {"HSE06": -11.3, "DD-PBE0": -10.7, "r²SCAN": -14.3, "PBEsol": -5.3, "PBEsol on the mesh": -6.25}, "core's_part_of_a_in_HSE06_MHz": 12.5, "axial_b_MHz": {"HSE06": -15.9, "DD-PBE0": -15.9, "r²SCAN": -15.2, "PBEsol": -13.4, "PBEsol on the mesh": -14.5}, "principal_values_in_HSE06_MHz": [-43.1, 5.27, 3.85], "axis_of_b_in_HSE06": "0.73 -0.14 -0.67", "quadrupole_coupling_eQVzz/h_MHz": {"HSE06": -3.42, "DD-PBE0": -3.4, "r²SCAN": -3.47, "PBEsol": -3.45, "PBEsol on the mesh": -3.22}, "η_in_HSE06": 0.35}, {"nucleus": "¹⁷O", "count": 1, "place_Å": "-0.43 -0.25 -2.98", "from_the_nearest_atom_with_the_most_spin_Å": 3.02, "neighbours": "4 Zn at 1.98 to 2.00 Å", "spin_on_each_atom": {"HSE06": 0.035, "DD-PBE0": 0.035, "r²SCAN": 0.038, "PBEsol": 0.038, "PBEsol on the mesh": 0.038}, "spin_in_its_sphere_in_HSE06": {"s": 0.003, "p": 0.027}, "isotropic_a_MHz": {"PBEsol": -26.5, "PBEsol on the mesh": -17.3}, "core's_part_of_a_in_HSE06_MHz": 4.2, "axial_b_MHz": {"HSE06": -5.29, "DD-PBE0": -5.31, "r²SCAN": -5.61, "PBEsol": -5.25, "PBEsol on the mesh": -5.62}, "principal_values_in_HSE06_MHz": [-31.4, -15.5, -15.4], "axis_of_b_in_HSE06": "0.40 0.23 0.89", "quadrupole_coupling_eQVzz/h_MHz": {"HSE06": 0.8, "DD-PBE0": 0.8, "r²SCAN": 0.8, "PBEsol": 0.82, "PBEsol on the mesh": 0.76}, "η_in_HSE06": 0.24}, {"nucleus": "¹⁷O", "count": 1, "place_Å": "-2.16 -1.25 -0.46", "from_the_nearest_atom_with_the_most_spin_Å": 2.53, "neighbours": "3 Zn at 1.92 Å", "spin_on_each_atom": {"HSE06": 0.018, "DD-PBE0": 0.02, "r²SCAN": 0.026, "PBEsol": 0.037, "PBEsol on the mesh": 0.05}, "spin_in_its_sphere_in_HSE06": {"s": 0.001, "p": 0.018}, "isotropic_a_MHz": {"PBEsol": -11.5, "PBEsol on the mesh": -7.99}, "core's_part_of_a_in_HSE06_MHz": 2.87, "axial_b_MHz": {"PBEsol": -5.88, "PBEsol on the mesh": -8.15}, "principal_values_in_HSE06_MHz": [-12.7, -1.4, -1.24], "axis_of_b_in_HSE06": "0.87 0.50 0.00", "quadrupole_coupling_eQVzz/h_MHz": {"HSE06": 1.96, "DD-PBE0": 1.95, "r²SCAN": 1.74, "PBEsol": 1.41, "PBEsol on the mesh": 1.54}, "η_in_HSE06": 0.02}, {"nucleus": "¹⁷O", "count": 1, "caution": "Some of these results are doubtful; see the notes after them.", "place_Å": "2.77 1.61 -0.41", "from_the_nearest_atom_with_the_most_spin_Å": 3.23, "neighbours": "4 Zn at 1.98 Å", "spin_on_each_atom": {"HSE06": 0.009, "DD-PBE0": 0.009, "r²SCAN": 0.009, "PBEsol": 0.009, "PBEsol on the mesh": 0.012}, "spin_in_its_sphere_in_HSE06": {"s": 0.001, "p": 0.006}, "isotropic_a_MHz": {"HSE06": -5.75, "DD-PBE0": -5.91, "r²SCAN": -7.9, "PBEsol": -12.4, "PBEsol on the mesh": -5.24}, "core's_part_of_a_in_HSE06_MHz": 0.87, "axial_b_MHz": {"HSE06": -1.35, "DD-PBE0": -1.36, "r²SCAN": -1.25, "PBEsol": -1.05, "PBEsol on the mesh": -1.7}, "principal_values_in_HSE06_MHz": [-8.45, -4.44, -4.36], "axis_of_b_in_HSE06": "0.86 0.50 -0.09", "quadrupole_coupling_eQVzz/h_MHz": {"HSE06": -0.45, "DD-PBE0": -0.46, "r²SCAN": -0.49, "PBEsol": -0.49, "PBEsol on the mesh": -0.49}, "η_in_HSE06": 0.77, "notes_on_the_results": {"caution": ["Between the one k-point and the mesh, PBEsol differs by over a third in this shell's largest hyperfine coupling, so every method is rough there."]}}, {"nucleus": "⁶⁷Zn", "count": 2, "place_Å": "1.19 -1.24 -2.42", "from_the_nearest_atom_with_the_most_spin_Å": 2.97, "neighbours": "4 O at 1.95 to 2.02 Å", "spin_on_each_atom": {"HSE06": 0.006, "DD-PBE0": 0.007, "r²SCAN": 0.008, "PBEsol": 0.011, "PBEsol on the mesh": 0.01}, "spin_in_its_sphere_in_HSE06": {"s": -0.002, "p": -0.002, "d": 0.005}, "isotropic_a_MHz": {"HSE06": -7.2, "DD-PBE0": -7.09, "r²SCAN": -7.47, "PBEsol": -3.87, "PBEsol on the mesh": -4.57}, "axial_b_MHz": {"HSE06": -0.59, "DD-PBE0": -0.61, "r²SCAN": -0.73, "PBEsol": -0.72, "PBEsol on the mesh": -0.77}, "principal_values_in_HSE06_MHz": [-8.39, -7.03, -6.19], "axis_of_b_in_HSE06": "0.75 0.59 -0.31", "quadrupole_coupling_eQVzz/h_MHz": {"HSE06": 8.09, "DD-PBE0": 8.1, "r²SCAN": 7.94, "PBEsol": 7.92, "PBEsol on the mesh": 7.69}, "η_in_HSE06": 0.72}, {"nucleus": "¹⁷O", "count": 1, "caution": "Some of these results are doubtful; see the notes after them.", "place_Å": "-2.05 -1.19 4.75", "from_the_nearest_atom_with_the_most_spin_Å": 5.31, "neighbours": "4 Zn at 1.97 to 2.00 Å", "spin_on_each_atom": {"HSE06": 0.007, "DD-PBE0": 0.008, "r²SCAN": 0.011, "PBEsol": 0.012, "PBEsol on the mesh": 0.011}, "spin_in_its_sphere_in_HSE06": {"p": 0.007}, "isotropic_a_MHz": {"HSE06": -3.35, "DD-PBE0": -3.42, "r²SCAN": -5.35, "PBEsol": -7.84, "PBEsol on the mesh": -3.04}, "core's_part_of_a_in_HSE06_MHz": 1.05, "axial_b_MHz": {"HSE06": -1.36, "DD-PBE0": -1.38, "r²SCAN": -1.82, "PBEsol": -1.83, "PBEsol on the mesh": -1.79}, "principal_values_in_HSE06_MHz": [-6.07, -1.99, -1.99], "axis_of_b_in_HSE06": "-0.48 -0.28 0.83", "quadrupole_coupling_eQVzz/h_MHz": {"HSE06": -0.38, "DD-PBE0": -0.38, "r²SCAN": -0.41, "PBEsol": -0.44, "PBEsol on the mesh": -0.36}, "η_in_HSE06": 0.08, "notes_on_the_results": {"caution": ["Between the one k-point and the mesh, PBEsol differs by over a third in this shell's largest hyperfine coupling, so every method is rough there."]}}], "agreement_between_methods": {"about": "Each is against HSE06. The overlap is 1 − Σ|s − s′|/Σ(|s| + |s′|) over all atoms, and is 1 where their spins are the same. The counts and the mean are over the shells above that have a principal value of 5 MHz or more in HSE06, and the mean is of the changes' sizes, in the principal value whose axis lies nearest to that of HSE06's largest. DD-PBE0 has nearly HSE06's share of exact exchange in this host, so their agreement is little test.", "DD-PBE0": {"overlap_of_the_atoms'_spins": 0.99, "shells_with_the_same_sign_of_a": "8 of 8", "same_strongest_shell": true, "mean_change_in_the_largest_principal_value_percent": 2}, "r²SCAN": {"overlap_of_the_atoms'_spins": 0.93, "shells_with_the_same_sign_of_a": "8 of 8", "same_strongest_shell": true, "mean_change_in_the_largest_principal_value_percent": 19}, "PBEsol": {"overlap_of_the_atoms'_spins": 0.8, "shells_with_the_same_sign_of_a": "8 of 8", "same_strongest_shell": true, "mean_change_in_the_largest_principal_value_percent": 46}}, "host_crystal": {"space_group": "P6_3mc", "primitive_cell_Å": ["3.2354 0.0000 0.0000", "-1.6177 2.8020 0.0000", "0.0000 0.0000 5.2115"], "supercell_matrix": [[2, 4, -1], [1, -3, -1], [-4, -3, -1]], "nearest_image_Å": 12.4}, "run_times": ["a rough start in PBEsol or PBEsol+U, an HSE06 relaxation, and the couplings in HSE06 and then in the three other methods, and in PBEsol on a mesh, in VASP (140 atoms): 6,460 s on 32 vCPUs (AMD EPYC)."]}